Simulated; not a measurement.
{"formula": "Cs2CuAuH6", "space_group": "I4/mmm", "property": "effective masses", "method": {"name": "r²SCAN without spin–orbit coupling or phonons, as the bare bands' conductivity masses, averaged over each edge's carriers at 300 K", "program": "The DFT code and BoltzTraP2 26.3.1", "known_error": "In our tests against HSE06 with spin–orbit coupling, r²SCAN's mean masses were 8% off for the electrons of 12 semiconductors and 13% off for the holes of nine, which were mostly too light."}, "notes": ["A carrier's mass is the harmonic mean over directions.", "The distance to the next band is the least at one k-point, among the states within 0.1 eV of the edge.", "Coordinates of k are in the reciprocal axes of the conventional cell.", "The remaining notes are on the crystal's structure and ground state.", "The gap in r²SCAN is typically 20 to 30% too narrow, by our tests."], "structure": {"cell": {"a": 6.143, "c": 9.498}, "sites": [["Cs", "4d", 0, 0.5, 0.25], ["Cu", "2a", 0, 0, 0], ["Au", "2b", 0, 0, 0.5], ["H", "4e", 0, 0, 0.1617], ["H", "8h", 0.3106, 0.3106, 0]], "relaxed_in": "r²SCAN", "starting_structure": "a calculated one, made by putting other elements into a structure from the Materials Project or the Crystallography Open Database and relaxing it with the learned potential PET-OMat"}, "values": {"electron_mass_mₑ": 0.56, "electron_masses_by_direction_mₑ": {"in the ab plane": 0.57, "along c": 0.55}, "electron_density_of_states_mass_mₑ": 2.9, "effective_density_of_conduction_states_at_300_K_per_cm3": 1.2e+20, "conduction_bottom_at": "near k = (0.28, 0.28, 0.5)", "distance_to_the_next_conduction_band_eV": 0.79, "hole_mass_mₑ": 0.87, "hole_masses_by_direction_mₑ": {"in the ab plane": 0.61, "along c": 5.2}, "hole_density_of_states_mass_mₑ": 2.9, "effective_density_of_valence_states_at_300_K_per_cm3": 1.2e+20, "valence_top_at": "near k = (0.43, 0, 0.04)", "distance_to_the_next_valence_band_eV": 0.55}, "ground_state": {"method": "r²SCAN", "program": "dft", "energy_above_hull_meV_per_atom": 51, "magnetic_order": "none"}, "run_times": {"this_property": ["r²SCAN single point with band energies, 2 runs (10 atoms, 75 k-points): 5 s (bands at 40 k-points) and 6 s (bands at 2 k-points) on 4 vCPUs.", "r²SCAN single point with band energies, 5 runs (10 atoms, 75 k-points): from 7 s (bands at 207 k-points) to 9 s (bands at 320 k-points) on 16 vCPUs, summing to 39 s.", "BoltzTraP2, band interpolation and Boltzmann transport (10 atoms, 2 bands, 724 irreducible k-points): 31 s on 4 vCPUs (AMD EPYC).", "Together these used 13 vCPU-minutes."]}}